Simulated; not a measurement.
{"formula": "Fr2PbCl6", "space_group": "Fm-3m", "property": "refractive index and optical absorption", "method": {"name": "r²SCAN+rVV10 by independent particles, moved to HSE06's gap, without excitons, local fields, phonons or spin–orbit coupling", "program": "dft", "known_error": "In our tests on 54 crystals with direct gaps over 1.2 eV, it missed the refractive index measured below the gap by 3% on average, while Abbe numbers were about a quarter too high, and absorption near the edge was often only half the measured."}, "notes": ["If p, d or f levels of Pb form a band edge, spin–orbit coupling mixes them, which can brighten a weak or forbidden transition, though not one that parity forbids.", "The onsets share the error of HSE06's gap. In our tests on 150 semiconductors to which it gave 1 to 4 eV, HSE06 missed the measured gap by 0.3 eV on average, and was up to about 1 eV too narrow in ionic ones.", "The remaining notes are on the crystal's structure and ground state.", "Nearly all the compounds of Fr from which the hull is built are copies of like elements' compounds, so a missing competing phase is likelier than usual.", "The gap of a halide in r²SCAN+rVV10 is typically 25 to 35% too narrow, by our tests."], "caution": "Some of these results are doubtful; see the notes after them.", "structure": {"cell": {"a": 10.496}, "sites": [["Fr", "8c", 0.25, 0.25, 0.25], ["Pb", "4a", 0, 0, 0], ["Cl", "24e", 0.2426, 0, 0]], "relaxed_in": "r²SCAN+rVV10", "starting_structure": "a guess, made by putting other elements into another crystal's structure, with its cell estimated from like compounds, by learned potentials and a fit to DFT's volumes"}, "values": {"refractive_index_at_long_wavelengths": 1.85, "electronic_permittivity": 3.43, "refractive_index_at_589_nm": 1.93, "abbe_number": null, "onset_of_direct_absorption_at_1_per_μm_eV": 2.75, "onset_above_band_gap_eV": 0.23, "onset_of_direct_absorption_at_10_per_μm_eV": 3.44, "direct_absorption_at_589_nm_per_μm": 0, "efficiency_of_an_ideal_solar_cell_0.5_μm_thick_by_direct_absorption_percent": 7.3}, "ground_state": {"method": "r²SCAN+rVV10", "program": "dft", "energy_above_hull_meV_per_atom": 0, "magnetic_order": "none"}, "notes_on_the_results": {"notes": ["Every transition is moved up by 0.85 eV, which makes the least direct gap 2.52 eV, as in HSE06. That is also its band gap.", "The transition across r²SCAN+rVV10's least direct gap, at Γ, is forbidden or nearly so: its Kane energy 2|p|²/m is under 0.01 eV. The first transition at that point whose mean Kane energy is 1 eV or more lies 0.22 eV higher.", "Up to 10 eV, the mean ε₂, smoothed by 0.1 eV, has peaks of 1.3 at 3.6 eV, 4.4 at 5.7 eV and 4.2 at 8.9 eV.", "The index rises by 0.0906 from 656 to 486 nm, for an Abbe number of 10.2, which doesn't count, since the crystal absorbs at or near those wavelengths.", "Sunlight (AM1.5G) offers 6.0 mA/cm² above the band gap of 2.52 eV, of which a film 500 nm thick on a mirror, with no reflection at its front, absorbs 3.6. With only the radiative loss of a perfect absorber with that gap, a film's efficiency would be 7.3%."]}, "run_times": {"this_property": ["HSE06 single point with band energies (9 atoms, 3×3×3 k-mesh, bands at 3 k-points): 15 s on 16 vCPUs (Intel Xeon).", "r²SCAN+rVV10 single point with independent-particle optics, 2 runs (9 atoms, 4×4×4 k-mesh): 34 s (1 k-point for the optics, 18 empty bands) and 2.9 min (51 empty bands, k·p interpolation between the k-points) on 4 vCPUs (Intel Xeon).", "Together these used 18 vCPU-minutes."]}}